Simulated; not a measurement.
{"material": "amorphous SiO₂/largely crystalline HfO₂ with an oxide layer of 50% Ba and 50% In, at 3.6×10¹⁴ cations/cm²", "family": "thinner and thicker dipole layers between amorphous silica and largely crystalline hafnia", "design": {"dopant": "Ba", "codopant": "In", "share": 50, "cations": 4}, "added_cations_1e14_per_cm2": {"Ba": 1.81, "In": 1.81}, "method": "Learned potentials made this structure. NEP89 quenched the two films, and PET-MAD relaxed them, and then, with every mass set to 25 u, melted the middle of the stack at 5000 K, held it at 3200 K for 4.5 ps, cooled it to 1400 K in 9 ps and then to 100 K, and relaxed it. r²SCAN at 500 eV (PAW, Γ point, dipole correction) then relaxed it for up to 12 steps, towards 0.12 eV/Å. Atoms tagged 0 stayed where the potentials put them, and those tagged 2 moved as one body. The undoped stacks' and crystalline oxides' values were calculated beforehand in the DFT code, with the same PAW files. A threshold shift is the vacuum step of a blank, which is the same stack with a layer of HfO₂, less this stack's. The blank's layer has as many cations as this one. What HSE06 adds to the blank is taken from a blank with eight. No cell was tested for whether bonds still join the silica to the hafnia.", "check_against_measurements": "At this dose the method failed its check. With La, Al and Y, mean shifts from the blank were 0.165 V off, where predicting no shift gives 0.166, though the three came out in the measured order. From the stack with no layer, which wasn't the check's zero, they were 0.05 V off. The measured values were interpolated or scaled from other doses, and the other elements and quantities are unchecked at this one. No measured shift was compared for Ba. No measured shift was compared for In.", "limits": "There is no silicon channel, gate metal or fixed charge, and the layer was put at the interface by hand. The potentials have no explicit long-range electrostatics. PET-MAD's energies favour large dipoles more than r²SCAN's do, so it probably exaggerates differences between layers. The slab's free faces can set its gap. The melt's height is fixed by an assumed volume for each oxide, which the added thickness mostly repeats.", "note": "This is one small glass. Its step scatters from glass to glass by 0.6 to 1.2 V, depending on the layer, so only the mean of many is a prediction. A state's shares are as the DFT code divides it among the atoms, and another division would give other shares.", "zero_of_the_shifts": "The blank only adds HfO₂ to HfO₂, which should shift nothing, yet its vacuum step lies 0.21 ± 0.05 V from that of the stack with no layer, for an unknown cause. So the zero of these shifts is unsure by about that much, and those from the blank were mostly more negative than the measured ones.", "threshold_shift_of_all_cells_V": {"mean": -0.468, "standard_error": 0.082, "cells": 128, "mean_from_the_stack_with_no_layer": -0.255}, "r2SCAN": {"vacuum_step_hafnia_less_silica_eV": -1.666, "slab_gap_eV": 3.648, "highest_filled_state_shares": {"O": 0.95, "Si": 0.01, "Hf": 0.04, "Ba": 0.0, "In": 0.0}, "lowest_empty_state_shares": {"O": 0.52, "Si": 0.05, "Hf": 0.05, "Ba": 0.01, "In": 0.35}, "threshold_shift_V": 1.003, "largest_force_left_eV_per_angstrom": 0.059, "dopants": {"Ba": {"effective_coordination_number": 7.64, "oxygen_bond_angstrom": 2.828, "share_of_its_oxygens_on_Si": 0.44, "share_of_its_oxygens_on_Hf": 0.62}, "In": {"effective_coordination_number": 4.22, "oxygen_bond_angstrom": 2.118, "share_of_its_oxygens_on_Si": 0.78, "share_of_its_oxygens_on_Hf": 0.44}}, "Si_O_Si_bridges": 43, "oxygens_on_one_Si": 10, "O_O_bonds": 0}, "structure_from_the_learned_potentials": {"cell_angstrom": [10.5, 10.5, 28.0], "elements": "O Si Si O Si Si O O O O O O O O Si Si O Si O O Si O Si O O O O O O O O O Si Si Si Si O Si O O O O O O O O O Si Si Si O O Si O Si Si Si O O Si O Si O O O O O O O O Si O O O O Hf O Hf Hf O O Hf O O Hf O O O O O O O O O Hf O O O O Hf Hf O Hf Hf Hf O O Hf O Hf O O Hf Hf Hf O Hf O Hf Hf O Hf O O O O O O O O O O O O Hf O O Hf O O Hf Hf O O Ba O O In O Ba In O O", "tags": "001111010100100111101010100001111000001110011111100001000101111000001001212112212111211222221112121212211222212222211212111111122121111222211212111111111", "positions_angstrom": [[3.792, 8.636, 7.781], [7.759, 6.128, 6.048], [9.85, 1.179, 9.661], [2.72, 8.784, 16.802], [0.397, 8.635, 9.167], [3.182, 8.962, 10.575], [2.529, 9.743, 5.852], [3.964, 5.007, 9.96], [0.84, 8.974, 7.655], [9.828, 7.415, 9.097], [9.82, 1.981, 8.183], [0.315, 0.647, 6.163], [10.301, 9.892, 13.614], [5.934, 2.507, 5.757], [5.158, 8.145, 8.522], [10.062, 8.241, 13.961], [6.804, 1.904, 12.336], [3.174, 1.197, 9.144], [2.005, 3.931, 11.697], [5.305, 6.587, 8.14], [0.958, 0.569, 13.962], [7.894, 6.068, 7.659], [3.343, 3.743, 10.797], [7.062, 10.428, 5.712], [6.35, 2.945, 9.994], [6.581, 5.103, 5.6], [7.075, 1.338, 7.91], [5.059, 8.904, 5.474], [7.426, 7.683, 5.639], [4.651, 8.351, 10.046], [3.325, 8.794, 12.164], [6.113, 0.369, 10.232], [6.118, 3.223, 11.611], [0.003, 4.905, 6.187], [1.467, 10.311, 6.936], [2.9, 5.617, 5.981], [6.392, 8.9, 7.779], [5.436, 4.038, 6.065], [10.147, 3.706, 12.669], [3.851, 8.158, 14.76], [0.266, 2.225, 10.48], [0.161, 3.307, 6.033], [8.515, 2.015, 5.861], [6.69, 4.552, 12.333], [1.279, 1.516, 12.698], [1.775, 8.311, 10.039], [2.872, 2.651, 9.726], [7.163, 0.554, 11.439], [6.067, 1.573, 9.132], [7.073, 1.446, 6.291], [10.377, 5.223, 7.786], [4.625, 1.343, 8.489], [3.629, 8.592, 6.145], [8.791, 5.208, 10.058], [6.535, 8.962, 6.14], [9.963, 1.967, 6.563], [4.356, 5.309, 8.404], [0.566, 1.585, 15.142], [9.2, 5.596, 5.466], [0.758, 2.856, 11.88], [3.145, 0.058, 10.273], [2.383, 8.755, 15.194], [10.352, 10.124, 9.634], [1.372, 5.433, 5.513], [4.016, 4.548, 5.394], [2.956, 5.472, 7.606], [5.168, 4.098, 7.68], [2.117, 0.875, 8.01], [6.901, 9.837, 12.491], [3.246, 7.139, 5.573], [9.157, 5.873, 8.638], [9.976, 7.056, 12.874], [4.366, 7.426, 22.606], [5.107, 0.42, 14.603], [0.869, 10.24, 22.561], [8.084, 7.954, 16.832], [5.906, 6.644, 15.309], [0.868, 3.62, 21.071], [4.369, 8.872, 21.084], [9.729, 3.76, 17.022], [6.121, 5.035, 20.59], [2.596, 4.839, 18.303], [6.155, 1.484, 17.049], [9.03, 6.328, 17.205], [4.368, 3.619, 21.074], [8.682, 8.202, 14.833], [7.821, 1.179, 18.948], [6.12, 10.285, 20.6], [0.868, 4.986, 22.546], [7.866, 10.239, 22.561], [7.87, 4.987, 22.546], [2.619, 5.034, 20.59], [7.841, 4.086, 18.981], [4.104, 6.089, 17.605], [2.466, 10.123, 18.397], [7.866, 2.182, 22.602], [1.007, 7.922, 14.823], [7.866, 7.426, 22.605], [0.9, 1.01, 18.484], [6.117, 6.282, 22.176], [6.444, 4.847, 14.729], [4.366, 2.18, 22.604], [0.868, 8.874, 21.087], [0.828, 2.342, 17.012], [7.91, 2.664, 17.548], [2.619, 2.505, 20.789], [9.618, 7.759, 20.795], [7.868, 8.873, 21.085], [9.617, 10.286, 20.605], [5.964, 5.136, 18.412], [6.117, 7.759, 20.794], [2.618, 10.286, 20.602], [9.617, 6.28, 22.176], [9.616, 1.038, 22.186], [2.618, 6.281, 22.176], [9.49, 9.303, 16.935], [9.944, 5.179, 18.495], [0.868, 2.182, 22.601], [9.631, 10.436, 18.504], [6.118, 1.034, 22.183], [0.832, 9.11, 19.007], [4.845, 7.7, 16.644], [2.248, 10.216, 14.482], [2.997, 1.169, 17.04], [4.432, 9.428, 18.815], [6.306, 9.236, 16.678], [7.852, 9.073, 18.893], [9.617, 2.507, 20.791], [4.372, 10.238, 22.558], [8.318, 5.034, 14.272], [4.369, 4.985, 22.547], [6.692, 4.213, 16.716], [6.429, 6.988, 17.91], [1.114, 6.141, 18.164], [6.306, 10.335, 18.473], [9.619, 5.034, 20.589], [6.116, 2.506, 20.79], [7.867, 3.621, 21.072], [2.619, 7.76, 20.794], [4.412, 3.887, 18.934], [4.551, 1.774, 15.842], [2.618, 1.036, 22.184], [9.307, 1.367, 16.965], [0.868, 7.426, 22.605], [7.963, 0.314, 14.78], [2.143, 3.842, 16.618], [4.501, 3.202, 11.794], [4.869, 9.448, 13.231], [8.537, 0.954, 10.654], [0.283, 5.178, 14.921], [8.805, 5.274, 12.141], [0.918, 3.668, 18.962], [5.048, 3.366, 14.82]]}, "structure_after_r2SCAN": {"cell_angstrom": [10.5, 10.5, 28.0], "elements": "O Si Si O Si Si O O O O O O O O Si Si O Si O O Si O Si O O O O O O O O O Si Si Si Si O Si O O O O O O O O O Si Si Si O O Si O Si Si Si O O Si O Si O O O O O O O O Si O O O O Hf O Hf Hf O O Hf O O Hf O O O O O O O O O Hf O O O O Hf Hf O Hf Hf Hf O O Hf O Hf O O Hf Hf Hf O Hf O Hf Hf O Hf O O O O O O O O O O O O Hf O O Hf O O Hf Hf O O Ba O O In O Ba In O O", "tags": "001111010100100111101010100001111000001110011111100001000101111000001001212112212111211222221112121212211222212222211212111111122121111222211212111111111", "positions_angstrom": [[3.792, 8.636, 7.781], [7.759, 6.128, 6.048], [9.905, 1.164, 9.632], [3.083, 8.761, 16.618], [0.414, 8.617, 9.167], [3.194, 8.954, 10.567], [2.529, 9.743, 5.852], [3.998, 5.034, 9.966], [0.84, 8.974, 7.655], [9.832, 7.406, 9.101], [9.82, 1.981, 8.183], [0.315, 0.647, 6.163], [10.642, 9.861, 13.454], [5.934, 2.507, 5.757], [5.158, 8.145, 8.522], [10.413, 8.202, 13.769], [6.866, 1.885, 12.298], [3.178, 1.194, 9.145], [2.072, 3.96, 11.687], [5.305, 6.587, 8.14], [1.296, 0.529, 13.798], [7.894, 6.068, 7.659], [3.421, 3.76, 10.804], [7.062, 10.428, 5.712], [6.362, 2.952, 9.983], [6.581, 5.103, 5.6], [7.075, 1.338, 7.91], [5.059, 8.904, 5.474], [7.426, 7.683, 5.639], [4.673, 8.355, 10.045], [3.384, 8.802, 12.15], [6.149, 0.373, 10.21], [6.197, 3.227, 11.61], [0.003, 4.905, 6.187], [1.467, 10.311, 6.936], [2.9, 5.617, 5.981], [6.392, 8.9, 7.779], [5.436, 4.038, 6.065], [10.244, 3.564, 12.594], [4.18, 8.1, 14.591], [0.384, 2.184, 10.398], [0.161, 3.307, 6.033], [8.515, 2.015, 5.861], [6.848, 4.536, 12.298], [1.554, 1.461, 12.509], [1.794, 8.29, 10.032], [2.938, 2.651, 9.756], [7.237, 0.559, 11.378], [6.066, 1.585, 9.124], [7.073, 1.446, 6.291], [10.377, 5.223, 7.786], [4.625, 1.343, 8.489], [3.629, 8.592, 6.145], [8.815, 5.177, 10.038], [6.535, 8.962, 6.14], [9.963, 1.967, 6.563], [4.356, 5.309, 8.404], [0.978, 1.597, 14.949], [9.2, 5.596, 5.466], [0.895, 2.792, 11.792], [3.151, 0.046, 10.257], [2.711, 8.701, 15.021], [10.373, 10.101, 9.642], [1.372, 5.433, 5.513], [4.016, 4.548, 5.394], [2.956, 5.472, 7.606], [5.168, 4.098, 7.68], [2.117, 0.875, 8.01], [7.067, 9.796, 12.382], [3.246, 7.139, 5.573], [9.157, 5.873, 8.638], [10.35, 7.017, 12.683], [4.802, 7.428, 22.354], [5.349, 0.446, 14.437], [1.304, 10.242, 22.309], [8.427, 7.93, 16.579], [6.318, 6.744, 15.159], [1.304, 3.622, 20.819], [4.804, 8.874, 20.832], [10.164, 3.779, 16.769], [6.556, 5.037, 20.337], [3.037, 4.822, 18.042], [6.558, 1.505, 16.802], [9.374, 6.34, 17.062], [4.803, 3.621, 20.821], [9.007, 8.165, 14.591], [8.236, 1.193, 18.699], [6.556, 10.287, 20.347], [1.303, 4.988, 22.294], [8.301, 10.242, 22.308], [8.306, 4.989, 22.294], [3.054, 5.036, 20.338], [8.271, 4.078, 18.74], [4.516, 6.085, 17.377], [2.866, 10.125, 18.184], [8.301, 2.184, 22.35], [1.338, 7.872, 14.66], [8.301, 7.429, 22.352], [1.292, 0.994, 18.273], [6.552, 6.284, 21.924], [6.751, 4.924, 14.554], [4.801, 2.182, 22.352], [1.304, 8.876, 20.834], [1.248, 2.337, 16.818], [8.325, 2.676, 17.304], [3.054, 2.507, 20.537], [10.054, 7.761, 20.542], [8.303, 8.875, 20.833], [10.052, 10.288, 20.352], [6.391, 5.156, 18.178], [6.552, 7.761, 20.541], [3.053, 10.288, 20.35], [10.052, 6.282, 21.924], [10.052, 1.04, 21.933], [3.053, 6.284, 21.924], [9.838, 9.294, 16.661], [10.378, 5.18, 18.243], [1.303, 2.184, 22.349], [10.029, 10.413, 18.238], [6.553, 1.036, 21.931], [1.237, 9.098, 18.753], [5.195, 7.768, 16.507], [2.57, 10.176, 14.348], [3.379, 1.168, 16.867], [4.859, 9.389, 18.547], [6.706, 9.272, 16.448], [8.262, 9.086, 18.654], [10.052, 2.509, 20.538], [4.807, 10.24, 22.306], [8.641, 5.092, 14.135], [4.804, 4.988, 22.294], [7.102, 4.238, 16.499], [6.787, 7.035, 17.737], [1.547, 6.111, 17.863], [6.724, 10.355, 18.229], [10.054, 5.036, 20.336], [6.551, 2.508, 20.538], [8.302, 3.623, 20.82], [3.054, 7.762, 20.542], [4.85, 3.876, 18.686], [4.903, 1.836, 15.667], [3.053, 1.039, 21.932], [9.73, 1.376, 16.743], [1.303, 7.428, 22.353], [8.257, 0.273, 14.596], [2.614, 3.8, 16.37], [4.579, 3.251, 11.813], [5.046, 9.448, 13.085], [8.596, 1.003, 10.615], [0.733, 5.098, 14.636], [9.026, 5.257, 12.064], [1.359, 3.653, 18.71], [5.365, 3.438, 14.665]]}, "run_times": ["melt and quench of 2 cells with the learned potential PET-MAD, 64 runs (153 atoms): 2,117 to 4,718 s each on 4 vCPUs (AMD EPYC, Intel Xeon).", "r²SCAN relaxation, 128 runs (153 atoms): 93 to 873 s each on 16 vCPUs (AMD EPYC, Intel Xeon).", "HSE06 single point, 4 runs (153 atoms): 339 to 853 s each on 16 vCPUs (AMD EPYC, Intel Xeon)."]}